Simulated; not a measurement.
{"reaction": "In(thd)3 → In(thd)2 + thd", "what": "Loss of thd from tris(2,2,6,6-tetramethyl-3,5-heptanedionato)indium as a radical, in the gas", "ligands": {"thd": "2,2,6,6-tetramethyl-3,5-heptanedionato"}, "about": "Each species is calculated as one uncharged molecule in vacuum, in its lowest form found, whatever its form in a real solid, liquid or vapour. Molecules are chosen to fill series, and some have never been made.", "series": ["Loss of thd from M(thd)3 as a radical, in the gas", "Loss of X from InX3 as a radical, in the gas"], "method": {"program": "The DFT code, in Gaussian basis sets, with all electrons and scalar relativity (X2C).", "structures": "Shapes, conformers and spins were searched with the learned potential OrbMol-v2. The lowest few of each spin were then relaxed in PBE0-D3(BJ), which also gave the harmonic vibrations. That used x2c-TZVPPall on C and H, and the energies' basis on other atoms.", "energies": "Single points on those structures, each with a search for lower electronic states, in x2c-TZVPPall (quadruple zeta from K on) with added diffuse functions, and with no counterpoise correction. Open shells are unrestricted, and so is a singlet where that lowers it. Each species has the spin that is lowest in ωB97M-V, which is the main method. ωB97M(2) is a double hybrid.", "thermal_terms": "An ideal gas at 1 bar, of rigid rotors with PBE0-D3(BJ)'s unscaled harmonic vibrations. The entropy of modes under about 100 cm⁻¹ is damped by Grimme's formula. Only one conformer counts, so entropies and free energies of floppy molecules are rough. All the methods share these terms, and the spin–orbit shift.", "charges_and_bond_orders": "Intrinsic charges and spin populations come from the DFT code's own form of intrinsic atomic orbitals, and bond orders are Wiberg–Mayer indices in similar orbitals.", "spin_orbit_coupling": "Its shift is that of self-consistent two-component PBE0, in a triple-zeta basis with spin–orbit core potentials on heavy atoms. A light degenerate radical has its first-order lowering instead, and a free F, Cl or Br atom has its hydride's shift plus that lowering (an atom's from the DFT code's built-in PBE atom)."}, "check_against_measurements": "This reaction counts as unchecked, as the check had too few cases like it. On 36 measured main-group bond enthalpies (nearly all to H, halogens or alkyls, and none of them to Ga or In), ωB97M-V is off by a mean of 10 kJ/mol (3.1%), and passes the marks that were set beforehand.", "check_of_the_search": "Of 139 random reactions that were searched again, with 2.5 times the effort and other random starts, 0 of 263 species and 2 of 32 saddles came out over 4 kJ/mol lower. The largest fall in a barrier was 41 kJ/mol (13%). The reaction enthalpies moved by a mean of 0.1 kJ/mol (0.04%). That leaves out 1 whose repeat hadn't ended.", "products_less_reactants": {"enthalpy_at_298_K_kJ_per_mol": {"ωB97M-V": 397.0, "PBE0-D3(BJ)": 376.9, "r²SCAN-D4": 378.4, "ωB97M(2)": 399.4}, "agreement": "The 4 values agree on its sign. They span 23 kJ/mol, or 6% of ωB97M-V's.", "its_parts_kJ_per_mol": {"ωB97M-V electronic energy": 408.2, "spin–orbit shift": -0.1, "PBE0-D3(BJ) zero-point energy": -12.6, "heating to 298 K": 1.5}, "PBE0-D3(BJ)_entropy_at_298_K_J_per_mol_K": 252, "ωB97M-V_Gibbs_energy_at_1_bar_kJ_per_mol": {"298 K": 322, "500 K": 268, "700 K": 215}, "D3(BJ)_dispersion's_part_of_PBE0's_value_kJ_per_mol": 34.1}, "the_broken_bond_in_PBE0-D3(BJ)": {"ligand": "thd", "binds": "by 2 of its 2 possible donor atoms", "distances_Å": {"In–O": [2.143, 2.144]}, "sum_of_those_bonds'_orders": 0.78, "ligand's_intrinsic_charge_e": -0.47, "ligand's_Bader_charge_e": -0.71, "electronic_energy_to_part_the_unrelaxed_fragments_kJ_per_mol": 462, "their_relaxation_afterwards_kJ_per_mol": {"the rest": -29, "the ligand": -47}}, "ceilings_on_the_rate": {"method": "A rough ceiling, as no path was searched: the equilibrium constant, times the rate at which the two products would rejoin if every collision of hard spheres 5 Å across did so, and at most kT/h. A barrier to rejoining, a change of spin or the need to line up makes the real rate lower, perhaps by powers of ten. It's the forward rate alone, in the high-pressure limit, so a small molecule at a reactor's pressure can be far slower, and a surface far faster. The rates aren't checked against measurements, and an error of 10 kJ/mol changes one 8-fold at 300 °C. The methods share their entropies, whose error can be tenfold too, and isn't in the spread.", "200 °C": {"log10_of_the_rate_per_s": {"ωB97M-V": -20.9, "PBE0-D3(BJ)": -18.7, "r²SCAN-D4": -18.8, "ωB97M(2)": -21.2}, "spread_across_methods_in_powers_of_ten": 2.5, "in_ωB97M-V": {"set_by": "the products' parting", "ΔH_kJ_per_mol": 396, "log10_of_the_prefactor_of_exp(−ΔH/RT)_per_s": 22.8}}, "300 °C": {"log10_of_the_rate_per_s": {"ωB97M-V": -13.2, "PBE0-D3(BJ)": -11.4, "r²SCAN-D4": -11.5, "ωB97M(2)": -13.4}, "spread_across_methods_in_powers_of_ten": 2.1, "in_ωB97M-V": {"set_by": "the products' parting", "ΔH_kJ_per_mol": 395, "log10_of_the_prefactor_of_exp(−ΔH/RT)_per_s": 22.8}}, "400 °C": {"log10_of_the_rate_per_s": {"ωB97M-V": -7.8, "PBE0-D3(BJ)": -6.3, "r²SCAN-D4": -6.4, "ωB97M(2)": -8.0}, "spread_across_methods_in_powers_of_ten": 1.7, "in_ωB97M-V": {"set_by": "the products' parting", "ΔH_kJ_per_mol": 394, "log10_of_the_prefactor_of_exp(−ΔH/RT)_per_s": 22.7}}}, "species": [{"species": "In(thd)3", "name": "tris(2,2,6,6-tetramethyl-3,5-heptanedionato)indium", "formula": "C33H57InO6", "spin": "singlet", "starts_relaxed": {"by the learned potential": 72, "by DFT, until clearly higher": 2}, "in_PBE0-D3(BJ)": {"bonds_to_the_centre": [{"ligand": "thd", "count": 1, "binds": "by 2 of its 2 possible donor atoms", "distances_Å": {"In–O": [2.143, 2.144]}, "sum_of_those_bonds'_orders": 0.78, "ligand's_intrinsic_charge_e": -0.47}, {"ligand": "thd", "count": 2, "binds": "by 2 of its 2 possible donor atoms", "distances_Å": {"In–O": [2.123, 2.128]}, "sum_of_those_bonds'_orders": 0.81, "ligand's_intrinsic_charge_e": -0.44}], "angles_degrees": {"O–In–O": [83, 84, 87, 90, 93, 94, 103, 168, 169, 176]}, "centre's_charge_e": {"intrinsic": 1.35, "Bader": 2.09}, "dipole_moment_D": 1.95, "highest_filled_level_eV": -6.59, "orbital_gap_eV": 5.44, "zero_point_energy_kJ_per_mol": 2224.1, "entropy_at_298_K_J_per_mol_K": 1112, "strongest_harmonic_infrared_bands_[cm⁻¹,km/mol]": [[1501, 484], [1570, 1506], [1627, 1420], [3047, 437], [3120, 462]], "atoms_Å": "In 0.000 0.000 0.000; C -1.591 -3.775 2.499; C -0.928 -2.726 3.396; C 0.527 -3.124 3.659; C -1.676 -2.649 4.720; C -0.906 -1.412 2.613; O -0.275 -1.485 1.520; C -1.542 -0.269 3.110; C -1.580 0.982 2.487; C -2.300 2.163 3.141; C -3.385 2.631 2.166; C -1.266 3.277 3.326; C -2.937 1.836 4.484; O -1.050 1.266 1.375; H -1.068 -3.852 1.546; H -1.573 -4.749 2.992; H -2.633 -3.515 2.298; H 1.014 -2.407 4.325; H 1.091 -3.162 2.727; H 0.564 -4.106 4.136; H -1.639 -3.623 5.212; H -1.229 -1.919 5.398; H -2.727 -2.391 4.577; H -2.040 -0.360 4.058; H -3.862 3.536 2.549; H -2.959 2.843 1.186; H -4.158 1.868 2.045; H -0.479 2.968 4.019; H -0.802 3.534 2.375; H -1.748 4.167 3.736; H -3.428 2.729 4.877; H -2.195 1.518 5.219; H -3.695 1.055 4.396; C 2.839 0.617 3.449; C 3.718 0.374 2.217; C 4.846 -0.581 2.584; C 4.310 1.704 1.743; C 2.800 -0.145 1.113; O 1.857 0.648 0.812; C 3.016 -1.394 0.521; C 2.240 -1.955 -0.498; C 2.583 -3.325 -1.080; C 1.394 -4.244 -0.775; C 3.853 -3.940 -0.507; C 2.733 -3.168 -2.595; O 1.214 -1.416 -1.014; H 3.442 1.034 4.258; H 2.394 -0.317 3.801; H 2.033 1.311 3.215; H 5.506 -0.776 1.737; H 4.464 -1.535 2.954; H 5.449 -0.137 3.378; H 4.950 1.558 0.870; H 3.518 2.403 1.476; H 4.915 2.144 2.538; H 3.855 -1.966 0.872; H 1.566 -5.228 -1.216; H 0.474 -3.830 -1.185; H 1.263 -4.370 0.302; H 4.031 -4.906 -0.985; H 3.772 -4.115 0.567; H 4.727 -3.313 -0.692; H 1.834 -2.731 -3.028; H 2.905 -4.145 -3.051; H 3.581 -2.524 -2.839; C -0.106 3.613 -3.355; C -1.116 3.572 -2.205; C -2.431 4.187 -2.666; C -0.572 4.373 -1.018; C -1.238 2.122 -1.743; O -0.136 1.597 -1.393; C -2.479 1.477 -1.721; C -2.698 0.149 -1.342; C -4.095 -0.466 -1.392; C -4.397 -1.022 0.003; C -4.052 -1.617 -2.401; C -5.188 0.517 -1.789; O -1.797 -0.649 -0.943; H 0.061 4.647 -3.663; H 0.845 3.181 -3.047; H -0.474 3.056 -4.219; H -2.858 3.646 -3.513; H -2.253 5.216 -2.986; H -3.170 4.215 -1.863; H -1.274 4.358 -0.181; H -0.418 5.413 -1.314; H 0.375 3.960 -0.676; H -3.334 2.047 -2.036; H -5.371 -1.517 0.001; H -3.636 -1.742 0.303; H -4.422 -0.223 0.747; H -5.015 -2.132 -2.417; H -3.276 -2.334 -2.131; H -3.845 -1.249 -3.408; H -5.034 0.914 -2.795; H -5.251 1.354 -1.092; H -6.153 0.006 -1.782"}}, {"species": "In(thd)2", "name": "bis(2,2,6,6-tetramethyl-3,5-heptanedionato)indium", "formula": "C22H38InO4", "spin": "doublet", "⟨S²⟩_in_ωB97M-V": 0.752, "starts_relaxed": {"by the learned potential": 56, "by DFT, until clearly higher": 2}, "in_PBE0-D3(BJ)": {"bonds_to_the_centre": [{"ligand": "thd", "count": 2, "binds": "by 2 of its 2 possible donor atoms", "distances_Å": {"In–O": [2.144, 2.2]}, "sum_of_those_bonds'_orders": 0.83, "ligand's_intrinsic_charge_e": -0.46}], "angles_degrees": {"O–In–O": [83, 85, 95, 162]}, "centre's_charge_e": {"intrinsic": 0.92, "Bader": 1.41}, "centre's_intrinsic_spin_population": 0.82, "dipole_moment_D": 2.61, "highest_filled_level_eV": -5.51, "orbital_gap_eV": 2.99, "zero_point_energy_kJ_per_mol": 1480.8, "entropy_at_298_K_J_per_mol_K": 842, "strongest_harmonic_infrared_bands_[cm⁻¹,km/mol]": [[1462, 374], [1567, 935], [1621, 648], [1647, 351], [3121, 314]], "atoms_Å": "In 0.000 0.000 0.000; C -3.493 -2.209 3.837; C -3.080 -0.988 3.025; C -4.304 -0.426 2.299; C -2.515 0.078 3.969; C -2.004 -1.273 1.975; O -1.720 -0.271 1.251; C -1.419 -2.537 1.879; C -0.463 -2.938 0.937; C 0.045 -4.382 0.914; C -0.538 -5.262 2.012; C -0.318 -4.970 -0.452; C 1.569 -4.337 1.061; O 0.040 -2.199 0.042; H -4.272 -1.921 4.546; H -2.660 -2.617 4.412; H -3.897 -3.000 3.203; H -4.038 0.459 1.722; H -4.730 -1.166 1.617; H -5.072 -0.154 3.026; H -3.278 0.373 4.693; H -2.197 0.957 3.411; H -1.653 -0.303 4.521; H -1.757 -3.282 2.576; H -1.622 -5.355 1.928; H -0.297 -4.883 3.007; H -0.114 -6.265 1.929; H 0.076 -5.985 -0.534; H 0.102 -4.365 -1.255; H -1.401 -5.015 -0.584; H 2.013 -3.709 0.291; H 1.858 -3.941 2.037; H 1.977 -5.346 0.972; C 3.696 -0.249 3.236; C 2.293 0.033 3.779; C 1.630 -1.288 4.183; C 2.397 0.935 5.001; C 1.464 0.624 2.637; O 1.413 -0.117 1.607; C 0.840 1.864 2.777; C 0.109 2.539 1.790; C -0.470 3.929 2.067; C -1.980 3.855 1.823; C -0.216 4.436 3.480; C 0.162 4.895 1.061; O -0.122 2.106 0.624; H 4.195 0.677 2.940; H 4.302 -0.728 4.008; H 3.649 -0.906 2.369; H 1.537 -1.950 3.323; H 0.631 -1.119 4.590; H 2.230 -1.785 4.949; H 3.009 0.443 5.759; H 2.870 1.890 4.762; H 1.420 1.134 5.445; H 0.960 2.364 3.720; H -2.462 3.184 2.538; H -2.191 3.493 0.818; H -2.421 4.847 1.941; H 0.851 4.539 3.691; H -0.670 5.422 3.594; H -0.657 3.780 4.233; H 1.241 4.969 1.214; H -0.268 5.891 1.185; H -0.019 4.560 0.040"}}, {"species": "thd", "name": "the neutral radical of the 2,2,6,6-tetramethyl-3,5-heptanedionato ligand", "formula": "C11H19O2", "smiles": "CC(C)(C)C(=O)C=C([O])C(C)(C)C", "spin": "doublet", "⟨S²⟩_in_ωB97M-V": 0.768}], "run_times": ["search over shapes, conformers and spins, with the learned potential OrbMol-v2, 3 runs (32 to 97 atoms): 176 to 2,172 s each on 4 vCPUs (AMD EPYC, Intel Xeon).", "PBE0-D3(BJ) relaxations and vibrations, in the DFT code, 2 runs (65 to 97 atoms): 122 to 176 s each on one H200.", "single points in four functionals, with PBE0's charges and bond orders, in the DFT code, 2 runs (65 to 97 atoms): 44 to 107 s each on one H200.", "PBE0-D3(BJ) relaxations and vibrations, in the DFT code (32 atoms): 229 s on 16 vCPUs (AMD EPYC).", "single points in four functionals, with PBE0's charges and bond orders, in the DFT code (32 atoms): 104 s on 16 vCPUs (AMD EPYC).", "PBE0 single points without and with spin–orbit coupling, in the DFT code, 2 runs (65 to 97 atoms): 90 to 522 s each on 32 vCPUs (Intel Xeon).", "PBE0 single points without and with spin–orbit coupling, in the DFT code (32 atoms): 446 s on 8 vCPUs (AMD EPYC).", "PBE0-D3(BJ) single points of the two unrelaxed fragments, in the DFT code (65 atoms): 32 s on 32 vCPUs (AMD EPYC)."]}